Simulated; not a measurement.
{"formula": "CsBeF3", "space_group": "Pnma", "property": "elastic stiffness", "method": {"name": "r²SCAN, from the stresses under strains of about 1% with the atoms relaxed, at 0 K", "program": "dft", "known_error": "In our tests of r²SCAN on semiconductors and insulators without moments, the bulk modulus was typically 6% from the measured one (167 crystals), and the shear modulus 4%, mostly too high (57)."}, "notes": ["The constants are the independent ones, in Voigt's notation, with x along a and y in the plane of a and b.", "The remaining notes are on the crystal's structure and ground state.", "The gap of a halide in r²SCAN is typically 25 to 35% too narrow, by our tests."], "caution": "Some of these results are doubtful; see the notes after them.", "structure": {"cell": {"a": 4.823, "b": 6.047, "c": 12.523}, "sites": [["Cs", "4c", 0.2337, 0.25, 0.105], ["Be", "4c", 0.319, 0.25, 0.8203], ["F", "4c", 0.1409, 0.25, 0.7135], ["F", "8d", 0.2368, 0.5392, 0.382]], "relaxed_in": "r²SCAN", "starting_structure": "a calculated one from the Materials Cloud three-dimensional crystals database, as copied in the data set Massive Atomic Diversity"}, "values": {"bulk_modulus_GPa": null, "shear_modulus_GPa": null, "young_modulus_GPa": null, "poisson_ratio": null, "elastically_stable": null, "elastic_constants_GPa": {"C11": 46.8, "C12": 26.7, "C13": 8.3, "C22": 42.3, "C23": 8.7, "C33": 23.5, "C44": 0.2, "C55": 7.3, "C66": 23.5}, "density_g_per_cm3": 3.62}, "ground_state": {"method": "r²SCAN", "program": "dft", "energy_above_hull_meV_per_atom": 0, "magnetic_order": "none"}, "notes_on_the_results": {"notes": ["Hill's mean would give a bulk modulus of 20.2 GPa and a shear modulus of 6.0 GPa. Those may be far off, and don't count as results, since the strain ε₄ costs too little to tell whether the crystal is mechanically stable.", "The remaining notes are on the crystal's structure and ground state.", "The crystal's relaxation began in space group P2_12_12_1 with 20 atoms in the primitive cell, and ended within 0.03 Å of the higher symmetry of space group Pnma."]}, "run_times": {"this_property": ["r²SCAN relaxation in a fixed cell for the elastic constants, 7 runs (20 atoms, 48 k-points): from 8 s (1 step) to 19 s (5 steps) on 16 vCPUs (AMD EPYC), summing to 99 s."]}}